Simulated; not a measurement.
{"formula": "CaNi4As3", "space_group": "P4/mmm", "property": "Bader charges", "method": {"name": "r²SCAN, with Bader's analysis of the density", "program": "our DFT code", "known_error": "In our tests on over 100 crystals, our DFT code's and VASP's mean charges of an element differed by 0.01 e in the median, and by about 0.3 e at most, in perchlorates, where our DFT code's match a calculation with all the electrons."}, "notes": ["Sites are numbered by element in the order of the structure's list, and are given only where an element's atoms differ by 0.05 e or more.", "A Bader charge is not an oxidation state: in a salt it's usually smaller, and in an alloy it also counts how the atoms share the space.", "Our own script averages the atoms' charges, and gives any maximum of the density on a bond between two like atoms of a non-metal or metalloid to those atoms.", "Electrons between the atoms, as in an electride, count as an atom's unless the density has a maximum there."], "values": {"mean_charges_e": {"Ca": 1.41, "Ni": 0.05, "As": -0.54}, "charges_of_unlike_sites_e": {"As1": -0.32, "As2": -0.65}, "mean_basin_volumes_Å3": {"Ca": 12.9, "Ni": 12.7, "As": 19.1}}, "structure": {"cell": {"a": 3.988, "c": 7.609}, "sites": [["Ca", "1a", 0, 0, 0], ["Ni", "4i", 0, 0.5, 0.3291], ["As", "1b", 0, 0, 0.5], ["As", "2h", 0.5, 0.5, 0.172]], "relaxed_in": "r²SCAN", "starting_structure": "a calculated one from the Alexandria database"}, "ground_state": {"method": "r²SCAN", "program": "our DFT code", "energy_above_hull_meV_per_atom": 48, "magnetic_order": "none"}, "run_times": {"this_property": ["Our DFT code, r²SCAN single point with Bader charges (8 atoms, 810 k-points): 29 s on 4 vCPUs (AMD EPYC)."]}}